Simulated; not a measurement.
{"formula": "Ag3Mg2SbO6", "space_group": "P3_112", "property": "spin–orbit splittings at the band edges", "method": {"name": "r²SCAN with spin–orbit coupling", "program": "dft", "known_error": "In our tests on 11 semiconductors with no atom heavier than tellurium, r²SCAN's split-off energies were typically 5% under the measured ones (in Carrier and Wei, arXiv:cond-mat/0403409), while its gaps are usually too narrow, and its spin splittings have had only one test against measurement (Sakano et al., arXiv:1205.3005)."}, "notes": ["The bands, and so the gap, were made self-consistent with spin–orbit coupling, with no atom moved.", "Coordinates of k are in the reciprocal axes of the conventional cell.", "The remaining notes are on the crystal's structure and ground state.", "r²SCAN puts Cu's and Ag's filled d levels too high, so such a compound's gap is typically 0.8 to 1.5 eV too narrow, and can close."], "structure": {"cell": {"a": 5.356, "c": 18.71}, "sites": [["Ag", "3a", 0.107, 0.893, "1/3"], ["Ag", "3a", 0.4441, 0.5559, "1/3"], ["Ag", "3a", 0.7813, 0.2187, "1/3"], ["Mg", "3b", 0.4451, 0.5549, "5/6"], ["Mg", "3b", 0.7784, 0.2216, "5/6"], ["Sb", "3b", 0.1118, 0.8882, "5/6"], ["O", "6c", 0.0957, 0.2079, 0.5549], ["O", "6c", 0.1118, 0.5424, 0.1117], ["O", "6c", 0.4314, 0.2074, 0.8883]], "relaxed_in": "r²SCAN", "starting_structure": "a guess, made by putting other elements into another crystal's structure, and relaxing or resizing it with learned potentials"}, "values": {"r²SCAN_gap_without_the_coupling_eV": 1.45, "r²SCAN_gap_with_the_coupling_eV": 1.44, "valence_top_at": "near k = (0.33, 0, 0)", "conduction_bottom_at": "Γ", "valence_spin_splitting_meV": 0, "conduction_spin_splitting_meV": 0, "conduction_spin_splitting_coefficient_α_eV_Å": "under 0.05"}, "ground_state": {"method": "r²SCAN", "program": "dft", "energy_above_hull_meV_per_atom": 0, "magnetic_order": "none"}, "notes_on_the_results": {"notes": ["Without the coupling, the valence edge at M has three levels within 251 meV. With it, the second pair of levels there lies 244 meV lower than the first, and the third 247 meV lower. The closest fit to one threefold level has a split-off energy of under 1 meV. That doesn't count as a value, since unrelated levels can fit so small an energy by chance.", "Without the coupling, the conduction edge isn't a threefold level that lies clear of the other bands, so it gets no split-off energy.", "Spins at the valence edge: the band's two branches lie within 1 meV of each other. The edge is a valley away from the k-points at which time reversal makes them meet, so it has no linear coefficient.", "Spins at the conduction edge: the band's two branches lie within 1 meV of each other. Near Γ they have no splitting that is linear in k, or one with a coefficient under 0.05 eV Å."]}, "run_times": {"this_property": ["r²SCAN+SOC single point with band energies (36 atoms, 48 k-points, with a search for the band edges over many further k-points): 2.4 min on 16 vCPUs (AMD EPYC)."]}}